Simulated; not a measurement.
{"formula": "Ba3S4I2", "space_group": "C2/c", "property": "dielectric response", "method": {"name": "r²SCAN perturbation theory for the field, and r²SCAN+rVV10 finite displacements for the vibrations, at 0 K", "program": "dft", "known_error": "In our tests against measurements, in r²SCAN, electronic permittivities of main-group and closed-shell compounds were typically 4% too high (65 crystals), and static ones under 20 were 4% off (85, mostly measured at room temperature)."}, "notes": ["The indices and the reflectance, at normal incidence, hold well below the gap and above the vibrations, and the polarisability is by Clausius and Mossotti's relation. A single permittivity is a mean over directions, and the single index and the reflectance follow from the mean electronic permittivity. The principal indices are listed lowest first, and the birefringence is their spread.", "Tensors have x along a and y in the plane of a and b, and a Born tensor is that of the atom at its site's listed position, with a row for each direction of the field. An element's sites are numbered in the structure's order.", "The listed frequencies are harmonic, at Γ and transverse, with each degenerate set given once. Stability away from Γ wasn't calculated.", "The values leave out spin–orbit coupling.", "The remaining notes are on the crystal's structure and ground state.", "The gap in r²SCAN+rVV10 is typically 20 to 30% too narrow, by our tests."], "values": {"static_permittivity": 8.81, "electronic_permittivity": 4.45, "ionic_permittivity": 4.36, "refractive_index": 2.11, "principal_refractive_indices": [2.044, 2.136, 2.147], "birefringence": 0.103, "reflectance_below_the_gap": 0.127, "electronic_polarisability_Å3_per_formula_unit": 37.9, "static_permittivity_tensor": [[9.34, 0, -0.51], [0, 8.46, 0], [-0.51, 0, 8.63]], "electronic_permittivity_tensor": [[4.39, 0, 0.19], [0, 4.61, 0], [0.19, 0, 4.35]], "born_charges_e": [{"site": "Ba1", "mean": 2.68, "tensor": [[2.82, 0, 0.16], [0, 2.71, 0], [0.33, 0, 2.51]]}, {"site": "Ba2", "mean": 2.62, "tensor": [[2.75, -0.2, -0.08], [-0.37, 2.42, 0.18], [-0.12, 0.17, 2.69]]}, {"site": "S1", "mean": -1.3, "tensor": [[-1.47, -0.3, -0.17], [-0.28, -0.92, 0.2], [-0.14, 0.13, -1.5]]}, {"site": "S2", "mean": -1.32, "tensor": [[-1.37, 0.13, 0.15], [0.22, -1.41, -0.31], [0.05, -0.21, -1.19]]}, {"site": "I", "mean": -1.34, "tensor": [[-1.31, -0.02, 0.02], [0.01, -1.44, -0.17], [0.04, -0.14, -1.25]]}], "infrared_active_frequencies_cm-1": [50, 56, 56, 57, 64, 71, 72, 76, 81, 88, 92, 97, 119, 120, 126, 126, 153, 154, 163, 172, 176, 181, 194, 203], "permittivity_that_each_adds": [0.06, 0.6, 0.0, 0.4, 0.13, 0.2, 0.07, 0.02, 0.19, 0.04, 0.26, 0.11, 0.19, 0.13, 0.02, 0.1, 0.44, 0.0, 0.41, 0.51, 0.33, 0.03, 0.03, 0.07], "other_optical_frequencies_cm-1": [50, 51, 57, 61, 64, 67, 70, 77, 78, 86, 91, 99, 108, 112, 126, 160, 163, 179, 197, 200, 202, 222, 224, 465, 466, 491, 491], "highest_polar_longitudinal_frequency_cm-1": 215}, "structure": {"cell": {"a": 14.568, "b": 10.126, "c": 8.216, "beta": 101.91}, "sites": [["Ba", "4e", 0, 0.1776, 0.25], ["Ba", "8f", 0.1725, 0.4114, 0.7408], ["S", "8f", 0.0335, 0.4078, 0.9959], ["S", "8f", 0.2014, 0.2901, 0.4001], ["I", "8f", 0.1328, 0.0983, 0.9239]], "relaxed_in": "r²SCAN+rVV10", "starting_structure": "a calculated one from the Open Quantum Materials Database"}, "ground_state": {"method": "r²SCAN+rVV10", "program": "dft", "energy_above_hull_meV_per_atom": 0, "magnetic_order": "none"}, "notes_on_the_results": {"notes": ["Of the 4.36 that the ions add to the mean permittivity, 0.60 comes from the vibration at 56 cm⁻¹ (kinetic energy 60% I and 35% Ba), 0.51 from that at 172 cm⁻¹ (78% S and 22% Ba) and 0.44 from that at 153 cm⁻¹ (81% S and 19% Ba). The polar vibrations' mean frequency, weighted by what each adds and taken over inverse squares, is 86 cm⁻¹.", "The lowest optical vibration's kinetic energy is 75% I and 24% Ba, and the highest one's 100% S.", "The structure's symmetry forbids piezoelectricity."]}, "run_times": {"this_property": ["r²SCAN+rVV10 finite-difference Γ-point phonons with their ground state (18 atoms, 30 k-points): 3.5 min on 16 vCPUs (AMD EPYC).", "r²SCAN DFPT permittivity and Born charges with their ground state (18 atoms, 30 k-points, further k-points of its own for the field's response): 23 s on 16 vCPUs (AMD EPYC).", "Together these used 61 vCPU-minutes."]}}